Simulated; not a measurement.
{"formula": "TlMn(BO3)2", "space_group": "P-1", "property": "magnetic ordering temperature, exchange couplings and magnons", "method": {"name": "r²SCAN+U (U = 1.7 eV on Mn) fit to collinear orders' energies, with a classical Monte Carlo", "program": "The DFT code and UppASD 6.0.2", "known_error": "On oxides and fluorides with a U it was mostly too low, and came within a quarter of the measured ordering temperature for 7 of 9 in our first test but only 1 of 11 in a second, where it gave 0.1 to 2 times the measured one, and it was far too high for a ferromagnetic iodide."}, "notes": ["The couplings are from the energies of collinear orders, with the relaxed crystal held. 20 runs were made, in cells of up to 40 atoms. The k-meshes have 24 to 60 points.", "The magnons are from linear spin-wave theory without anisotropy.", "The Curie–Weiss temperature is much rougher than an ordering temperature, and can have the wrong sign where couplings compete.", "A coupling's neighbours are the number of such pairs that an atom of its first site has, on average.", "With the same couplings, quantum spins S would have mean-field and Curie–Weiss temperatures (S + 1)/S times as large as these classical ones.", "With a U the couplings and magnons may still be too strong. Classical spins order too low, which can hide that in the temperature.", "The values leave out spin–orbit coupling.", "The remaining notes are on the crystal's structure and ground state.", "In our tests on oxides, the gap in r²SCAN with a U missed measured ones by 0.5 eV on average, and was about as often too wide as too narrow.", "r²SCAN+U can choose the wrong magnetic order, or give one to a crystal that really has none."], "values": {"neel_temperature_K": 27, "mean_field_temperature_K": 45, "curie_weiss_temperature_K": 3.5, "model_keeps_the_order": true, "magnon_bandwidth_meV": 9.2, "fastest_magnon_speed_km_per_s": 2.5, "slowest_magnon_speed_km_per_s": 0.65, "mean_spins_with_what_they_induce_μB": {"Mn": 4.0}, "chief_couplings": [{"pair": "Mn–Mn", "distance_Å": 4.7, "neighbours": 2, "spins": "parallel", "J_meV": 3.26}, {"pair": "Mn–Mn", "distance_Å": 4.82, "neighbours": 2, "spins": "opposed", "J_meV": 0.38}, {"pair": "Mn–Mn", "distance_Å": 4.94, "neighbours": 2, "spins": "opposed", "J_meV": -2.68}, {"pair": "Mn–Mn", "distance_Å": 5.78, "neighbours": 2, "spins": "parallel", "J_meV": -0.1}, {"pair": "Mn–Mn", "distance_Å": 5.99, "neighbours": 2, "spins": "opposed", "J_meV": -0.42}]}, "structure": {"cell": {"a": 4.701, "b": 4.816, "c": 5.767, "alpha": 68.29, "beta": 66.15, "gamma": 62.52}, "sites": [["Tl", "1a", 0, 0, 0], ["Mn", "1h", 0.5, 0.5, 0.5], ["B", "2i", 0.2249, 0.2568, 0.2702], ["O", "2i", 0.0696, 0.4801, 0.7262], ["O", "2i", 0.2569, 0.9677, 0.2516], ["O", "2i", 0.4982, 0.7154, 0.7263]], "relaxed_in": "r²SCAN+U (U = 1.7 eV on Mn)", "starting_structure": "a calculated one from the Alexandria database"}, "ground_state": {"method": "r²SCAN+U", "program": "dft", "energy_above_hull_meV_per_atom": 19, "magnetic_order": "antiferromagnetic"}, "notes_on_the_results": {"notes": ["They are fitted to E = −Σ J e·e over pairs of unit vectors, so a positive J favours parallel spins. There are 7 couplings, out to 7.5 Å, which take in those of longer bonds. Of the couplings, 2 are too small to tell from none, and taken as none. The fit misses the energies by 0.05 meV per spin, where those energies span 13 meV per spin.", "All of one atom's couplings add up to: Mn +11.8 meV. In such a sum each counts as positive where it favours this order. In the model, parallel spins lie 5.4 meV per spin above this order, with the structure held.", "In the model this order is stable against every small turn, so no spiral, canting or other order lies lower."]}, "run_times": {"this_property": ["r²SCAN+U single point, 20 runs (spin-polarised): from 5 s (20 atoms, 48 k-points) to 36 s (40 atoms, 30 k-points) on 16 vCPUs, summing to 5.0 min.", "UppASD, classical Heisenberg Monte Carlo temperature scan with the model's ground state and spin waves (2 spins and 10 couplings per cell, supercells of some thousands of spins): 21 s on 16 vCPUs (AMD EPYC).", "Together these used 85 vCPU-minutes."]}}